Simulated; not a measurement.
{"material": "amorphous SiO₂/largely crystalline HfO₂ with an oxide layer of 75% Li and 25% Sc", "family": "dipole layers between amorphous silica and largely crystalline hafnia", "design": {"dopant": "Li", "codopant": "Sc", "share": 25}, "added_cations_1e14_per_cm2": {"Li": 5.44, "Sc": 1.81}, "method": "Learned potentials made this structure. NEP89 quenched the two films, and PET-MAD relaxed them, and then, with every mass set to 25 u, melted the middle of the stack at 5000 K, held it at 3200 K for 4.5 ps, cooled it to 1400 K in 9 ps and then to 100 K, and relaxed it. r²SCAN at 500 eV (PAW, Γ point, dipole correction) then relaxed it for up to 12 steps, towards 0.12 eV/Å. Atoms tagged 0 stayed where the potentials put them, and those tagged 2 moved as one body. The undoped stacks' and crystalline oxides' values were calculated beforehand in the DFT code, with the same PAW files. A threshold shift is the vacuum step of a blank, which is the same stack with a layer of HfO₂, less this stack's.", "check_against_measurements": "This method missed its check: for six elements, differences between mean shifts were 0.32 V off, where 0.25 was allowed and predicting no change gives 0.44. That supports a large change's direction, and not its size. The other quantities are unchecked. No measured shift was compared for Li. Measured with Sc alone, in other stacks: −0.05 V for a whole film of its oxide, with fixed charge taken out (Adachi et al., ECS Transactions 11(4), 157, 2007).", "limits": "There is no silicon channel, gate metal or fixed charge, and the layer was put at the interface by hand. The potentials have no explicit long-range electrostatics. PET-MAD's energies favour large dipoles more than r²SCAN's do, so it probably exaggerates differences between layers. The slab's free faces can set its gap. The melt's height is fixed by an assumed volume for each oxide, which the added thickness mostly repeats.", "note": "This is one small glass. Its step scatters from glass to glass by 0.6 to 1.2 V, depending on the layer, so only the mean of many is a prediction. A state's shares are as the DFT code divides it among the atoms, and another division would give other shares.", "zero_of_the_shifts": "The blank only adds HfO₂ to HfO₂, which should shift nothing, yet its vacuum step lies 0.26 ± 0.05 V from that of the stack with no layer, for an unknown cause. So the zero of these shifts is unsure by about that much, and those from the blank were mostly more negative than the measured ones.", "threshold_shift_of_all_cells_V": {"mean": -0.676, "standard_error": 0.066, "cells": 127, "mean_from_the_stack_with_no_layer": -0.414}, "r2SCAN": {"vacuum_step_hafnia_less_silica_eV": -0.423, "slab_gap_eV": 4.055, "highest_filled_state_shares": {"O": 0.95, "Si": 0.0, "Hf": 0.05, "Sc": 0.0, "Li": 0.0}, "lowest_empty_state_shares": {"O": 0.47, "Si": 0.01, "Hf": 0.47, "Sc": 0.03, "Li": 0.03}, "threshold_shift_V": -0.806, "largest_force_left_eV_per_angstrom": 0.109, "dopants": {"Li": {"effective_coordination_number": 2.88, "oxygen_bond_angstrom": 1.955, "share_of_its_oxygens_on_Si": 0.73, "share_of_its_oxygens_on_Hf": 0.4}, "Sc": {"effective_coordination_number": 4.38, "oxygen_bond_angstrom": 2.039, "share_of_its_oxygens_on_Si": 0.33, "share_of_its_oxygens_on_Hf": 0.67}}, "Si_O_Si_bridges": 43, "oxygens_on_one_Si": 10, "O_O_bonds": 0}, "structure_from_the_learned_potentials": {"cell_angstrom": [10.5, 10.5, 28.0], "elements": "O Si O O Si Si O O O O O Si O Si O Si O O Si O O O O Si Si O Si O Si O Si O O O Si Si O O Si O O O Si O Si O Si Si Si O O O Si Si O O O Si O O O O O O O Si O O O O O O O O O Hf Hf O O O O O O O O Hf O O O O O O O Hf O O O O O O Hf Hf O O O O Hf O Hf Hf O O O Hf Hf O O O O Hf O O O Hf O Hf O O O Hf Hf Hf O Hf O Hf O Hf Hf Hf Hf O O Hf Sc O O O Li Sc O Li Li O Li O Li Li", "tags": "10000011001001100010110110111100101010111001000100110000111000100000101021221112222212211222121221111221111112211112122111212222222222111122111111111111111111", "positions_angstrom": [[8.424, 9.346, 9.8], [5.124, 1.172, 6.357], [5.323, 3.706, 8.695], [8.865, 1.651, 6.06], [7.66, 2.62, 6.579], [10.136, 1.412, 7.03], [10.429, 2.406, 13.014], [3.969, 0.371, 10.509], [8.237, 4.099, 6.327], [4.528, 6.225, 8.701], [10.266, 9.477, 12.335], [8.641, 9.618, 8.187], [7.549, 8.554, 5.336], [1.244, 2.062, 12.132], [2.415, 3.179, 12.298], [0.167, 6.698, 8.721], [8.772, 8.165, 7.485], [3.753, 8.69, 9.162], [2.937, 10.023, 9.567], [9.89, 0.076, 7.909], [10.012, 4.227, 10.346], [5.049, 0.978, 12.863], [0.75, 8.021, 7.925], [7.664, 6.053, 12.357], [1.333, 9.602, 12.131], [2.434, 0.303, 8.221], [7.211, 8.675, 10.704], [7.707, 7.679, 11.881], [2.71, 4.57, 11.516], [3.196, 4.269, 10.012], [5.025, 7.752, 8.746], [9.002, 6.321, 5.517], [6.04, 1.906, 10.487], [10.246, 2.674, 8.059], [9.26, 2.526, 14.176], [6.013, 2.256, 8.892], [1.864, 0.629, 12.634], [3.163, 4.462, 7.298], [10.081, 2.668, 9.758], [1.367, 5.516, 11.732], [6.407, 9.927, 11.322], [3.552, 1.296, 5.977], [1.809, 5.321, 6.996], [2.284, 8.604, 13.016], [9.44, 5.14, 6.545], [1.423, 5.681, 8.549], [2.34, 0.419, 6.611], [10.316, 5.549, 11.212], [8.935, 7.883, 5.877], [7.305, 10.165, 7.463], [1.711, 9.578, 10.524], [7.817, 2.05, 13.528], [4.047, 4.688, 8.69], [1.264, 8.144, 6.376], [5.156, 1.198, 7.995], [0.493, 4.634, 6.275], [6.238, 7.82, 9.779], [5.338, 0.653, 11.317], [8.876, 1.854, 10.374], [9.471, 5.82, 8.023], [0.996, 1.225, 6.205], [10.416, 8.448, 5.472], [9.335, 5.864, 12.475], [2.024, 6.709, 6.129], [6.22, 2.295, 5.867], [6.49, 9.203, 6.414], [7.465, 2.416, 8.183], [5.609, 8.139, 7.27], [10.256, 6.884, 10.259], [2.268, 9.375, 6.089], [0.921, 2.039, 10.525], [5.518, 10.246, 5.68], [4.535, 5.076, 22.614], [5.208, 3.661, 13.747], [7.019, 10.325, 20.847], [8.494, 3.325, 22.234], [10.227, 6.91, 18.562], [9.027, 5.096, 17.626], [6.87, 6.128, 13.782], [1.769, 3.322, 20.848], [4.537, 8.574, 22.611], [7.016, 3.326, 20.851], [9.742, 3.334, 20.646], [4.537, 1.575, 22.612], [1.344, 5.815, 14.605], [5.904, 5.076, 21.141], [4.495, 10.327, 20.654], [3.861, 6.11, 15.052], [5.283, 0.74, 15.758], [1.77, 6.822, 20.85], [2.095, 1.57, 22.662], [9.789, 1.577, 22.6], [9.128, 4.035, 14.692], [0.656, 5.072, 21.133], [0.386, 10.047, 16.875], [7.349, 8.576, 22.662], [2.094, 5.07, 22.663], [8.498, 2.579, 17.837], [9.101, 7.531, 15.155], [3.724, 4.017, 17.045], [9.279, 0.719, 17.144], [0.659, 8.571, 21.131], [4.491, 6.827, 20.656], [5.853, 4.945, 18.948], [5.702, 8.666, 19.033], [8.487, 7.691, 18.105], [4.067, 2.886, 18.638], [0.166, 1.458, 18.649], [5.161, 6.918, 18.251], [0.66, 1.571, 21.13], [7.35, 1.574, 22.661], [3.335, 6.656, 17.806], [7.687, 10.04, 16.87], [5.304, 10.193, 17.505], [10.347, 3.503, 18.255], [2.095, 8.573, 22.662], [3.379, 9.872, 17.565], [7.018, 6.825, 20.852], [1.772, 10.322, 20.845], [2.407, 5.47, 16.49], [6.438, 3.473, 15.966], [0.845, 4.047, 16.649], [9.788, 5.077, 22.607], [7.238, 4.182, 17.638], [9.79, 8.573, 22.602], [8.495, 6.823, 22.235], [4.49, 3.33, 20.656], [9.742, 6.826, 20.646], [7.348, 5.075, 22.664], [3.24, 3.321, 22.24], [8.496, 10.323, 22.232], [5.907, 1.574, 21.14], [9.745, 10.326, 20.646], [3.242, 10.321, 22.238], [0.783, 8.578, 19.056], [6.015, 1.996, 14.429], [3.794, 5.503, 12.241], [5.621, 5.169, 14.981], [3.241, 6.821, 22.24], [5.908, 8.575, 21.14], [7.632, 8.032, 16.44], [9.555, 1.506, 15.398], [0.679, 5.126, 19.091], [1.682, 10.354, 18.398], [2.654, 6.661, 13.468], [5.611, 8.315, 16.597], [5.564, 1.598, 18.624], [2.638, 1.669, 18.781], [3.48, 0.052, 13.616], [10.041, 5.572, 15.472], [0.717, 6.78, 16.846], [0.306, 8.419, 15.92], [5.397, 4.474, 12.026], [7.088, 4.895, 11.458], [7.749, 2.993, 11.374], [6.563, 6.011, 16.709], [9.298, 8.174, 13.238], [9.325, 0.181, 11.093]]}, "structure_after_r2SCAN": {"cell_angstrom": [10.5, 10.5, 28.0], "elements": "O Si O O Si Si O O O O O Si O Si O Si O O Si O O O O Si Si O Si O Si O Si O O O Si Si O O Si O O O Si O Si O Si Si Si O O O Si Si O O O Si O O O O O O O Si O O O O O O O O O Hf Hf O O O O O O O O Hf O O O O O O O Hf O O O O O O Hf Hf O O O O Hf O Hf Hf O O O Hf Hf O O O O Hf O O O Hf O Hf O O O Hf Hf Hf O Hf O Hf O Hf Hf Hf Hf O O Hf Sc O O O Li Sc O Li Li O Li O Li Li", "tags": "10000011001001100010110110111100101010111001000100110000111000100000101021221112222212211222121221111221111112211112122111212222222222111122111111111111111111", "positions_angstrom": [[8.418, 9.383, 9.792], [5.124, 1.172, 6.357], [5.323, 3.706, 8.695], [8.865, 1.651, 6.06], [7.66, 2.62, 6.579], [10.136, 1.412, 7.03], [10.583, 2.766, 12.898], [4.033, 0.39, 10.502], [8.237, 4.099, 6.327], [4.528, 6.225, 8.701], [10.345, 9.635, 12.331], [8.641, 9.618, 8.187], [7.549, 8.554, 5.336], [1.377, 2.268, 12.078], [2.602, 3.308, 12.299], [0.167, 6.698, 8.721], [8.772, 8.165, 7.485], [3.753, 8.69, 9.162], [2.983, 10.055, 9.566], [9.89, 0.076, 7.909], [9.992, 4.274, 10.298], [5.158, 1.124, 12.842], [0.75, 8.021, 7.925], [7.772, 6.098, 12.32], [1.406, 9.795, 12.134], [2.434, 0.303, 8.221], [7.22, 8.697, 10.694], [7.818, 7.717, 11.822], [2.8, 4.681, 11.466], [3.184, 4.256, 9.969], [5.025, 7.752, 8.746], [9.002, 6.321, 5.517], [6.12, 1.895, 10.463], [10.246, 2.674, 8.059], [9.45, 2.803, 14.085], [6.013, 2.256, 8.892], [1.914, 0.824, 12.609], [3.163, 4.462, 7.298], [10.149, 2.712, 9.751], [1.425, 5.553, 11.614], [6.414, 9.922, 11.361], [3.552, 1.296, 5.977], [1.809, 5.321, 6.996], [2.41, 8.871, 13.026], [9.44, 5.14, 6.545], [1.423, 5.681, 8.549], [2.34, 0.419, 6.611], [10.369, 5.571, 11.174], [8.935, 7.883, 5.877], [7.305, 10.165, 7.463], [1.747, 9.682, 10.528], [8.013, 2.396, 13.384], [4.047, 4.688, 8.69], [1.264, 8.144, 6.376], [5.156, 1.198, 7.995], [0.493, 4.634, 6.275], [6.233, 7.844, 9.784], [5.396, 0.692, 11.32], [8.988, 1.855, 10.38], [9.471, 5.82, 8.023], [0.996, 1.225, 6.205], [10.416, 8.448, 5.472], [9.436, 5.894, 12.467], [2.024, 6.709, 6.129], [6.22, 2.295, 5.867], [6.49, 9.203, 6.414], [7.465, 2.416, 8.183], [5.609, 8.139, 7.27], [10.255, 6.922, 10.245], [2.268, 9.375, 6.089], [1.057, 2.209, 10.474], [5.518, 10.246, 5.68], [5.179, 5.425, 22.294], [5.279, 3.868, 13.757], [7.663, 10.674, 20.527], [9.138, 3.674, 21.914], [10.776, 7.27, 18.268], [9.596, 5.44, 17.399], [6.992, 6.18, 13.721], [2.413, 3.671, 20.528], [5.181, 8.923, 22.291], [7.66, 3.675, 20.531], [10.385, 3.683, 20.326], [5.181, 1.924, 22.291], [1.674, 5.984, 14.352], [6.548, 5.425, 20.821], [5.138, 10.676, 20.334], [4.15, 6.525, 14.859], [5.608, 1.039, 15.69], [2.413, 7.171, 20.53], [2.739, 1.919, 22.341], [10.433, 1.926, 22.28], [9.375, 4.252, 14.769], [1.3, 5.422, 20.813], [0.866, 10.421, 16.613], [7.993, 8.926, 22.342], [2.738, 5.419, 22.343], [9.07, 2.894, 17.623], [9.427, 7.758, 14.924], [4.398, 4.484, 16.637], [9.72, 1.004, 16.987], [1.303, 8.92, 20.811], [5.134, 7.176, 20.336], [6.4, 5.216, 18.662], [6.344, 8.937, 18.758], [9.039, 8.029, 17.84], [4.739, 3.279, 18.294], [0.786, 1.825, 18.436], [5.618, 7.205, 18.036], [1.303, 1.92, 20.81], [7.994, 1.923, 22.341], [3.783, 6.918, 17.66], [8.114, 10.343, 16.726], [5.804, 10.485, 17.4], [10.908, 3.827, 18.037], [2.739, 8.922, 22.342], [3.894, 10.071, 17.43], [7.662, 7.174, 20.532], [2.416, 10.672, 20.525], [2.788, 5.824, 16.291], [6.838, 3.655, 15.838], [1.392, 4.301, 16.408], [10.432, 5.427, 22.287], [7.82, 4.49, 17.348], [10.433, 8.923, 22.282], [9.139, 7.172, 21.915], [5.133, 3.68, 20.336], [10.386, 7.175, 20.326], [7.991, 5.424, 22.344], [3.884, 3.67, 21.92], [9.139, 10.673, 21.912], [6.55, 1.924, 20.82], [10.389, 10.675, 20.326], [3.885, 10.67, 21.917], [1.361, 8.916, 18.742], [6.224, 2.247, 14.312], [3.908, 5.682, 12.039], [5.755, 5.311, 15.047], [3.885, 7.17, 21.92], [6.551, 8.925, 20.819], [8.032, 8.321, 16.251], [9.791, 1.672, 15.18], [1.313, 5.493, 18.754], [2.21, 10.71, 18.105], [2.95, 6.933, 13.31], [6.022, 8.62, 16.382], [6.197, 1.959, 18.421], [3.316, 2.059, 18.311], [3.558, 0.292, 13.622], [10.406, 5.861, 15.258], [1.175, 7.162, 16.493], [0.686, 8.799, 15.56], [5.513, 4.694, 12.063], [7.202, 4.966, 11.382], [7.899, 3.086, 11.364], [7.027, 6.312, 16.503], [9.428, 8.234, 13.06], [9.368, 0.198, 11.078]]}, "run_times": ["melt and quench of 2 cells with the learned potential PET-MAD, 64 runs (158 atoms): 2,094 to 6,253 s each on 4 vCPUs (AMD EPYC, Intel Xeon).", "r²SCAN relaxation, 127 runs (158 atoms): 86 to 1,004 s each on 16 vCPUs (AMD EPYC, Intel Xeon).", "HSE06 single point, 4 runs (158 atoms): 359 to 595 s each on 16 vCPUs (AMD EPYC, Intel Xeon)."]}